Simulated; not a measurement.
{"step": "SiI3N(C(CH3)(NCH(CH3)2))(CH(CH3)2)* → iPr-amd* + SiI3*", "abbreviations": {"iPr-amd": "N,N'-diisopropylacetamidinate, C8H17N2"}, "face": "CoSi(100)", "about": "Part of a network of reactions for the thermal atomic layer deposition of CoSi on itself. The slab was cut from the crystal at rev-vdW-DF2's lattice (a = 4.419 Å), and is 7.5 Å thick, with its lowest 50% of atoms held and Co and Si outermost. In rev-vdW-DF2 it had the lowest surface energy, by only 1 to 3%, of 29 endings of 6 low-index faces that aren't polar, each in its smallest cell, at chemical potentials midway between those of the film's equilibria with its two neighbouring solids. In rev-vdW-DF2's tests of this slab with Cl, CO and an adatom, a finer k-mesh than the energies' moved an energy of adsorption by up to 0.008 eV (0.5%), a wider cell (where the site was the same) by 0.005 eV (0.3%), and more held layers by 0.01 eV (0.7%), where the percentages are of those energies' mean size. The clean slab has no moment in rev-vdW-DF2, but r²SCAN+rVV10 has a magnetic state that is 20 meV an atom lower, which isn't used.", "method": "Plane-wave PAW DFT in our DFT code. rev-vdW-DF2 made the structures and vibrations, from starts that learned potentials proposed, and r²SCAN+rVV10, optB88-vdW and RPBE are single points on those structures. optB88-vdW is close kin to rev-vdW-DF2, so their agreement shows little, and RPBE has no dispersion, so it binds large fragments too weakly. A star marks what is adsorbed. Each fragment is alone in its cell on a clean face, where a film that grows is crowded and rough. Energies are electronic, with no zero-point energy unless they say so. The slab is Co64Si64, with its lowest 64 atoms held, in a cell of 1.56 nm² by 27.5 Å, with a dipole correction. Its k-mesh is 2×2 shifted for structures and 2×2 shifted for energies, which are extrapolated from a Gaussian smearing of 0.2 eV. Each energy had a search for lower electronic states. rev-vdW-DF2's also tested for a magnet, and the other methods have spin only where it found one. Wavenumbers are with the slab held still, so by the reduced mass the stretch of a bond to one of its atoms is too low, by up to about half where that atom is much the lighter. Reactants and products are each at their lowest found, and apart, from runs that aren't among those timed here. For a metal complex that any cycle doses, a whole silane, H2, O2, O3 and N2O, that is only among the forms in which it lands from the gas. Free molecules and solids were relaxed in rev-vdW-DF2 too, in cells and meshes of their own, and each method has one cutoff for them and the slab. Atoms count as bonded within 1.22 times the sum of their covalent radii plus 0.1 Å, and hollows of different stacking aren't told apart.", "search": "The learned potential PET-MAD began 36 scans and 80 guesses with the bonds half made, and refined the lowest. Another learned potential climbed from 32 copies of the lowest tops. DFT tried 3 of the lowest paths, and a lower one may exist. Moves between sites and conformers are taken to be faster than the step. One calculator jumped between all these structures, which is the likely cause of any warning on its trajectory's energy.", "known_errors": ["Against 15 barriers of small molecules on Ru, Rh, Ir and NiAl, derived from measurements (three are those of functionals that match molecular beams, one of them RPBE), the mean absolute error was 0.41 eV (46% of the mean size) in rev-vdW-DF2, 0.50 (55%) in r²SCAN+rVV10, 0.35 (39%) in optB88-vdW and 0.16 (18%) in RPBE. On average rev-vdW-DF2 put the 7 from the gas 0.56 eV (77%) too low, the 5 splittings on the surface 0.29 eV (31%) too low and the 3 recombinations 0.28 eV (22%) too high. In rev-vdW-DF2, 29 differences between them of over 0.2 eV (0.87 on average) were 58% off, and 86% had the right sign. So rev-vdW-DF2 missed our pass mark (0.2 eV and 25%, with differences under 50% off and 85% right in sign). RPBE met it. Trends between faces are barely tested. No measured case had a halogen, a precursor or a large ligand, or was on Mo or a silicide.", "A random 162 steps were searched again on PET-MAD alone, about three times as hard and from another seed. In rev-vdW-DF2 its top was over 0.1 eV lower (about 14% of a typical barrier) in 24, and that much higher in 11. Only 10 of the lower ones were converged saddles that lead to the products, and those were at most 0.5 eV lower.", "As a test of the program alone, VASP made r²SCAN+rVV10 single points on the same structures for 1099 steps of smaller fragments without spin. Its barriers differed from our DFT code's by a mean 0.004 eV (0.6% of their mean size), and by at most 0.03."], "outcome": "On the lowest proposed path DFT couldn't converge this step's saddle, so the barrier is only an estimate, which may be too high or too low. The top is no stationary point: DFT relaxed it with its reacting coordinates held where PET-MAD's path was highest, and with springs on any other bond within the adsorbate that was about to part. ", "in_rev-vdW-DF2": {"apart": {"SiI3N(C(CH3)(NCH(CH3)2))(CH(CH3)2)*": "Si to 1 Si; I to 1 Co (×3)", "iPr-amd*": "N to 1 Co; N to 1 Si", "SiI3*": "I to 1 Co (×2); Si to 1 Co"}, "at_the_top": {"bonds_to_the_slab_Å": {"Si28–Si(s)": [2.49], "I29–Co(s)": [2.54], "I30–Co(s)": [2.55], "I31–Co(s)": [2.57]}, "own_bonds_Å": {"C1–C5": 1.51, "C5–N6": 1.34, "N6–C7": 1.4, "C7–H8": 1.18, "C7–C9": 1.53, "C7–C13": 1.52, "C5–N17": 1.33, "N17–C18": 1.46, "C18–C20": 1.54, "C18–C24": 1.54, "Si28–I29": 2.71, "Si28–I30": 2.81, "Si28–I31": 2.86}, "bader_charge_e": -0.42, "bader_charges_e": {"C1": 0.02, "C5": 1.02, "N6": -1.02, "C7": 0.41, "C9": 0.02, "C13": 0.02, "N17": -1.08, "C18": 0.38, "C20": 0.02, "C24": 0.03, "Si28": 0.65, "I29": -0.24, "I30": -0.25, "I31": -0.28}, "work_function_eV": {"clean": 4.79, "with_it": 4.8}, "d_band_centre_of_the_bonded_atoms_when_clean_eV": -1.05, "largest_move_of_a_slab_atom_Å": 0.14, "wavenumbers_cm-1": "66i 18 28 32 37 47 51 67 70 79 81 86 98 108 115 116 128 143 150 164 183 189 191 212 240 245 252 272 292 314 347 388 415 424 495 528 574 646 726 807 848 876 896 906 923 933 985 1002 1014 1033 1077 1088 1124 1131 1152 1177 1231 1284 1297 1322 1331 1335 1339 1347 1358 1360 1409 1420 1425 1429 1434 1436 1439 1445 1455 1462 2019 2652 2886 2939 2941 2943 2959 2960 2999 3002 3011 3019 3027 3029 3035 3048 3054"}}, "notes": ["Whatever has over nine atoms other than H is in a wider cell than the rest. Each energy is taken against its own cell's clean slab."], "run_times": ["a search for a fragment's poses with the learned potential PET-MAD (159 atoms): 2,697 s on 16 vCPUs (Intel Xeon).", "a search for a step's saddles with the learned potential PET-MAD (159 atoms): 12,955 s on 16 vCPUs (Intel Xeon).", "rev-vdW-DF2 search for a saddle and its ends in our DFT code, with the learned potential PET-MAD choosing the steps (159 atoms): 10,614 s on 16 vCPUs (Intel Xeon).", "rev-vdW-DF2 relaxation of a slab in our DFT code (128 atoms): 64 s on 16 vCPUs (AMD EPYC).", "rev-vdW-DF2 single point on a slab in our DFT code, with a search for lower electronic states, 3 runs (128 to 159 atoms): 39 to 1,702 s each on 16 vCPUs (AMD EPYC).", "r²SCAN+rVV10 single point on a slab in our DFT code, with a search for lower electronic states, 2 runs (128 to 159 atoms): 226 to 710 s each on 16 vCPUs (AMD EPYC, Intel Xeon).", "optB88-vdW single point on a slab in our DFT code, with a search for lower electronic states, 2 runs (128 to 159 atoms): 64 to 164 s each on 16 vCPUs (AMD EPYC, Intel Xeon).", "RPBE single point on a slab in our DFT code, with a search for lower electronic states, 2 runs (128 to 159 atoms): 42 to 154 s each on 16 vCPUs (AMD EPYC, Intel Xeon).", "searches for saddles and their ends with a learned potential, and not DFT (159 atoms): 45 s on one shared H100.", "rev-vdW-DF2 force constants of an adsorbate by finite differences in our DFT code, 6 runs (159 atoms): 1,197 to 4,755 s each on 16 vCPUs (AMD EPYC, Intel Xeon)."]}